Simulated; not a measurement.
{"material": "amorphous Al₀.₉Si₀.₁O₁.₅₅ on monolayer MoS₂", "family": "amorphous insulators on monolayer channels", "design": {"channel": "MoS2", "host": "Al", "guest": "Si", "share": 0.1, "nitrogen": 0}, "what": "one periodic stack of amorphous Al₀.₉Si₀.₁O₁.₅₅ and monolayer MoS₂, with two interfaces", "formula": "Al48Mo12H8O86S24Si5", "method": "A stack is periodic, with one perfect trigonal prismatic sheet of 12 formula units between the two faces of a film of the insulator. The film was melted and quenched alone by the learned potential PET-MAD, with every mass set to 25 u, and four hydrogens on each face, which extra anions balance (two H₂O in an oxide). Restraints kept it within 21 Å, the anions apart, and each hydrogen on an anion near its face. That potential, with D3's dispersion, laid the sheet on the film and set the stack's height. Then r²SCAN+rVV10 relaxed its atoms for up to about eight steps at Γ, and r²SCAN at one other k-point lined up the sheet and the film's middle by the potentials at their atoms. The insulator's edges are medians over 6 cells of the glass alone, which PET-MAD quenched and r²SCAN relaxed. They are from PBE0 with 1/ε∞ of exact exchange, in one snapshot of PET-MAD's zero-point and 300 K vibrations. The sheet is cut from the 2H crystal, as r²SCAN+rVV10 relaxes that. Its edges are the free sheet's in HSE06, each moved as spin–orbit coupling moves r²SCAN's. The code is our DFT code, but for the crystal, the spin–orbit shifts and the glass's ε∞, which are VASP's.", "check_against_measurements": {"summary": "This method failed its check, against 20 barriers for holes by photoemission on MoS₂ and WS₂ of one or more layers. A change of insulator was 1.31 eV off (root mean square), where 0.5 was allowed and predicting no change gives 1.28. The values were 1.0 eV off, and the worst, one each of TiO₂ and ZnO, 2.5 eV. Three changes of channel on silica were 0.95 eV off, against 0.57. Six conduction edges by internal photoemission were from 0.4 eV too low to 1.4 eV too high. These figures are from before hydrogen was tethered to the anions in the melt. The channel's gap, which the barrier for electrons subtracts, is unchecked, as are the density, the permittivity and the bonds.", "properties": {}}, "caveats": ["The barriers rest on the dipoles of the film's faces, which the potential and the assumed amount of hydrogen set, and the standard errors leave that out. The potential feels no long-range field, and nothing keeps a film unpolarised. So a stack's barriers are for the film's middle, between faces whose own can differ by 2 eV. An insulator that is grown on a sheet may meet it quite differently, and its screening of the sheet's gap isn't included.", "A stack has a gap if r²SCAN gives it over 0.3 eV at its one k-point. The others are averaged in, and the mean is unsound if they are the majority.", "By our own rule, a cell is partly crystallised if its cations' strongest Bragg peak is over half a perfect crystal's. Glassy ones have 0.15 to 0.4 of it, and some lie between.", "The hybrid's gaps of these glasses can miss those of real films by about 2 eV either way. Silica's is 9.9 eV against a measured 8.9 (Afanas'ev and Stesmans, 2000).", "The quick quench leaves defects in some films, such as molecules of water, or silicon with under four anions."], "against_photoemission": "This very pair wasn't compared. In the check's Al₂O₃ on monolayer MoS₂, the insulator's conduction edge over the channel's valence edge is 0.31 eV above one group's measured value, and the barrier for holes is 0.61 eV below one group's measured value. In the check's Al₂O₃ on multilayer MoS₂, the barrier for holes is within 0.1 eV of the median of 2 series of measurements (whose values span 0.0 eV). This design may miss by another amount.", "this_stack": {"electron_barrier_ev": 1.399, "hole_barrier_ev": 4.014, "r2scan_gap_at_one_k_point_ev": 2.094}, "mean_of_all_stacks": {"electron_barrier_ev": 2.231, "hole_barrier_ev": 3.182, "percent_with_a_gap": 93.75}, "partly_crystallised": false, "strongest_bragg_peak_of_the_cations": 0.197, "closest_pair_across_without_hydrogen": {"atoms": "S–O", "angstrom": 2.85}, "hydrogens_on_no_anion": 0, "oxygens_with_two_or_more_hydrogens": 1, "silicons_with_under_four_anions": 0, "quench_ps": 13.8, "structure_from_learned_potential": {"lattice_angstrom": [[11.0, 0.0, 0.0], [-5.5, 9.526, 0.0], [0.0, 0.0, 26.745]], "sites_fractional": [["Mo", 0.1645, 0.6649, 0.0612], ["S", 0.8309, 0.3311, 0.0019], ["S", 0.8323, 0.3295, 0.1176], ["Mo", 0.3309, 0.9987, 0.061], ["S", 0.9973, 0.6658, 0.0036], ["S", 0.9968, 0.6644, 0.1189], ["Mo", 0.1642, 0.1644, 0.0606], ["S", 0.8319, 0.8318, 0.0028], ["S", 0.8306, 0.8319, 0.1191], ["Mo", 0.3306, 0.4974, 0.0605], ["S", 0.9977, 0.1634, 0.0022], ["S", 0.9978, 0.1653, 0.1185], ["Mo", 0.4977, 0.8316, 0.0612], ["S", 0.1648, 0.4991, 0.0023], ["S", 0.1631, 0.4965, 0.1186], ["Mo", 0.4969, 0.3308, 0.0604], ["S", 0.1644, 0.9979, 0.0028], ["S", 0.1646, 0.9994, 0.1191], ["Mo", 0.6645, 0.6653, 0.0608], ["S", 0.3305, 0.3306, 0.0025], ["S", 0.331, 0.3313, 0.1187], ["Mo", 0.8314, 0.9978, 0.0607], ["S", 0.498, 0.6659, 0.0029], ["S", 0.4967, 0.6641, 0.1187], ["Mo", 0.6641, 0.1642, 0.0603], ["S", 0.3313, 0.8322, 0.0032], ["S", 0.3311, 0.8324, 0.1193], ["Mo", 0.8304, 0.4967, 0.0606], ["S", 0.4967, 0.1642, 0.0024], ["S", 0.4984, 0.166, 0.1188], ["Mo", 0.9978, 0.8326, 0.0612], ["S", 0.6641, 0.4981, 0.0025], ["S", 0.6632, 0.498, 0.1183], ["Mo", 0.9978, 0.3304, 0.0597], ["S", 0.6644, 0.997, 0.0025], ["S", 0.665, 0.9987, 0.119], ["Al", 0.5835, 0.3101, 0.7997], ["O", 0.8986, 0.1853, 0.5426], ["O", 0.4654, 0.8495, 0.2925], ["O", 0.5243, 0.8996, 0.421], ["O", 0.1577, 0.8, 0.5951], ["O", 0.4194, 0.6208, 0.5018], ["Si", 0.5782, 0.013, 0.716], ["O", 0.339, 0.6407, 0.3992], ["O", 0.2802, 0.6485, 0.2416], ["Al", 0.4647, 0.6942, 0.2723], ["O", 0.6738, 0.272, 0.5524], ["O", 0.8642, 0.0249, 0.631], ["O", 0.5123, 0.8898, 0.7581], ["O", 0.9714, 0.6082, 0.6691], ["Al", 0.7721, 0.0211, 0.5099], ["O", 0.9246, 0.4365, 0.7297], ["O", 0.1658, 0.1546, 0.5152], ["Al", 0.8136, 0.5532, 0.5184], ["O", 0.4341, 0.5215, 0.8942], ["Al", 0.3596, 0.3117, 0.3925], ["Al", 0.0851, 0.7751, 0.4642], ["O", 0.5114, 0.4604, 0.3593], ["Al", 0.5399, 0.8785, 0.6034], ["Al", 0.6226, 0.6388, 0.3715], ["Al", 0.4747, 0.4848, 0.4997], ["O", 0.1657, 0.5286, 0.5722], ["Al", 0.5442, 0.6222, 0.649], ["Al", 0.9881, 0.7212, 0.6217], ["O", 0.637, 0.0684, 0.336], ["O", 0.935, 0.6312, 0.3179], ["O", 0.3438, 0.9941, 0.3214], ["O", 0.4668, 0.4214, 0.6537], ["Al", 0.2731, 0.7789, 0.7825], ["Si", 0.2001, 0.4871, 0.3942], ["O", 0.6382, 0.9217, 0.5494], ["Al", 0.5297, 0.7356, 0.7617], ["O", 0.6627, 0.5688, 0.506], ["O", 0.5886, 0.749, 0.3353], ["Al", 0.9118, 0.4616, 0.3166], ["O", 0.694, 0.5955, 0.6786], ["O", 0.2044, 0.7922, 0.7229], ["O", 0.2248, 0.8907, 0.8204], ["O", 0.6356, 0.4748, 0.8307], ["O", 0.5795, 0.2059, 0.4065], ["O", 0.3689, 0.4221, 0.5574], ["Al", 0.5545, 0.8872, 0.3519], ["O", 0.2855, 0.1279, 0.4076], ["O", 0.9906, 0.0888, 0.7171], ["Al", 0.5529, 0.0702, 0.444], ["Al", 0.0726, 0.7353, 0.8477], ["O", 0.926, 0.3097, 0.6374], ["O", 0.4113, 0.334, 0.4629], ["Al", 0.3347, 0.5674, 0.5621], ["O", 0.6934, 0.3579, 0.6617], ["Al", 0.248, 0.0696, 0.808], ["O", 0.5791, 0.7008, 0.2273], ["Al", 0.3973, 0.4252, 0.7304], ["Al", 0.775, 0.6501, 0.8151], ["O", 0.1226, 0.4991, 0.342], ["Al", 0.6918, 0.2414, 0.3582], ["Al", 0.1824, 0.5027, 0.2812], ["O", 0.168, 0.709, 0.4977], ["O", 0.9241, 0.5951, 0.5716], ["O", 0.3566, 0.1473, 0.5719], ["Si", 0.6035, 0.4238, 0.6811], ["O", 0.441, 0.6847, 0.6109], ["Al", 0.0223, 0.98, 0.5081], ["O", 0.3024, 0.2286, 0.3254], ["O", 0.5308, 0.3987, 0.2515], ["O", 0.1292, 0.1262, 0.821], ["O", 0.0433, 0.3247, 0.7858], ["O", 0.3438, 0.4999, 0.2866], ["Al", 0.0104, 0.6266, 0.7368], ["O", 0.6031, 0.6922, 0.4337], ["Al", 0.8126, 0.0155, 0.6973], ["O", 0.8772, 0.679, 0.7564], ["O", 0.6218, 0.6838, 0.8063], ["O", 0.9137, 0.7251, 0.8549], ["Al", 0.3013, 0.1323, 0.4721], ["O", 0.067, 0.898, 0.3576], ["Al", 0.4587, 0.7219, 0.4456], ["Al", 0.0976, 0.1978, 0.7695], ["Si", 0.961, 0.734, 0.3636], ["O", 0.8609, 0.439, 0.486], ["O", 0.1913, 0.4897, 0.8733], ["Al", 0.816, 0.7452, 0.7096], ["O", 0.4216, 0.1868, 0.8186], ["Al", 0.5064, 0.1337, 0.5504], ["O", 0.9997, 0.4311, 0.2629], ["O", 0.5463, 0.1373, 0.2395], ["O", 0.5379, 0.3773, 0.7382], ["O", 0.4464, 0.9781, 0.5909], ["Al", 0.8617, 0.2912, 0.7688], ["Al", 0.8038, 0.2722, 0.5162], ["O", 0.0946, 0.4588, 0.4402], ["Al", 0.6322, 0.3183, 0.2469], ["O", 0.2291, 0.2901, 0.7186], ["Al", 0.4992, 0.5166, 0.8363], ["O", 0.72, 0.1247, 0.4745], ["O", 0.1454, 0.9491, 0.477], ["O", 0.135, 0.2035, 0.6186], ["O", 0.8624, 0.38, 0.3784], ["O", 0.3393, 0.662, 0.7896], ["O", 0.7358, 0.8436, 0.7241], ["Al", 0.9715, 0.2063, 0.6051], ["Al", 0.2816, 0.9733, 0.7086], ["O", 0.7247, 0.2848, 0.8001], ["O", 0.9294, 0.8268, 0.6555], ["O", 0.2373, 0.3661, 0.3937], ["O", 0.2087, 0.0537, 0.7416], ["Al", 0.8748, 0.4157, 0.6656], ["O", 0.7864, 0.4168, 0.2098], ["O", 0.7527, 0.1224, 0.7302], ["O", 0.6917, 0.7563, 0.6129], ["Al", 0.7691, 0.7362, 0.4603], ["Al", 0.1557, 0.1304, 0.6834], ["Al", 0.2601, 0.2411, 0.5699], ["O", 0.9561, 0.9021, 0.5671], ["Al", 0.4867, 0.0215, 0.2877], ["O", 0.9101, 0.7188, 0.4859], ["Al", 0.286, 0.9766, 0.6012], ["Al", 0.9581, 0.4841, 0.4283], ["O", 0.4356, 0.0773, 0.4896], ["O", 0.8504, 0.9278, 0.4806], ["O", 0.2236, 0.0212, 0.6536], ["O", 0.6127, 0.952, 0.6647], ["O", 0.135, 0.6752, 0.8966], ["Al", 0.2091, 0.4846, 0.8067], ["O", 0.351, 0.4406, 0.7956], ["O", 0.7282, 0.3434, 0.3038], ["O", 0.807, 0.7051, 0.3903], ["O", 0.0216, 0.6695, 0.4093], ["Al", 0.1129, 0.6444, 0.5558], ["O", 0.0905, 0.6308, 0.7974], ["Al", 0.4199, 0.3894, 0.2976], ["O", 0.4657, 0.0618, 0.7074], ["O", 0.4711, 0.6087, 0.7118], ["Si", 0.8506, 0.8769, 0.612], ["Al", 0.2406, 0.0506, 0.3473], ["H", 0.8044, 0.5072, 0.1986], ["H", 0.2612, 0.7245, 0.2393], ["H", 0.5809, 0.6144, 0.2235], ["H", 0.9439, 0.4235, 0.2328], ["H", 0.278, 0.501, 0.8903], ["H", 0.1158, 0.6853, 0.931], ["H", 0.4688, 0.5037, 0.9246], ["H", 0.1678, 0.5658, 0.8865]]}, "structure_after_r2scan": {"lattice_angstrom": [[11.0, 0.0, 0.0], [-5.5, 9.526, 0.0], [0.0, 0.0, 26.745]], "sites_fractional": [["Mo", 0.1359, 0.633, 0.0624], ["S", 0.8012, 0.2987, 0.0029], ["S", 0.8013, 0.2973, 0.1195], ["Mo", 0.3017, 0.9665, 0.0621], ["S", 0.9685, 0.6328, 0.0043], ["S", 0.9679, 0.6326, 0.1201], ["Mo", 0.135, 0.1327, 0.0618], ["S", 0.8014, 0.7994, 0.0037], ["S", 0.8019, 0.7995, 0.1208], ["Mo", 0.3015, 0.4656, 0.0621], ["S", 0.9679, 0.1318, 0.0034], ["S", 0.9685, 0.1332, 0.1202], ["Mo", 0.4688, 0.7998, 0.0628], ["S", 0.1357, 0.4669, 0.0036], ["S", 0.1342, 0.4649, 0.1205], ["Mo", 0.4681, 0.2993, 0.0618], ["S", 0.1352, 0.9661, 0.0034], ["S", 0.1349, 0.9666, 0.1205], ["Mo", 0.6355, 0.6328, 0.0624], ["S", 0.3015, 0.2993, 0.0035], ["S", 0.3017, 0.2991, 0.1205], ["Mo", 0.8014, 0.9657, 0.0622], ["S", 0.4692, 0.6337, 0.0046], ["S", 0.4677, 0.6316, 0.1207], ["Mo", 0.6347, 0.1321, 0.0615], ["S", 0.303, 0.8001, 0.0043], ["S", 0.3019, 0.8003, 0.121], ["Mo", 0.8011, 0.4646, 0.0618], ["S", 0.4677, 0.1325, 0.0034], ["S", 0.4688, 0.1332, 0.1202], ["Mo", 0.9684, 0.8002, 0.062], ["S", 0.6348, 0.4662, 0.0035], ["S", 0.6349, 0.4653, 0.1202], ["Mo", 0.968, 0.2989, 0.0614], ["S", 0.6346, 0.9649, 0.0037], ["S", 0.6355, 0.9669, 0.1209], ["Al", 0.587, 0.3148, 0.7995], ["O", 0.9057, 0.1931, 0.5422], ["O", 0.4785, 0.8617, 0.2912], ["O", 0.5308, 0.9082, 0.4203], ["O", 0.1655, 0.807, 0.5958], ["O", 0.4286, 0.6296, 0.5012], ["Si", 0.5837, 0.0186, 0.7154], ["O", 0.3503, 0.6466, 0.3983], ["O", 0.293, 0.6571, 0.2407], ["Al", 0.4756, 0.7047, 0.2717], ["O", 0.6815, 0.2797, 0.5521], ["O", 0.87, 0.0313, 0.6304], ["O", 0.5197, 0.896, 0.7575], ["O", 0.9763, 0.6133, 0.6689], ["Al", 0.7795, 0.0291, 0.5089], ["O", 0.9272, 0.4414, 0.7296], ["O", 0.1747, 0.166, 0.5149], ["Al", 0.8217, 0.5619, 0.5179], ["O", 0.432, 0.5225, 0.8929], ["Al", 0.3679, 0.32, 0.392], ["Al", 0.095, 0.7855, 0.4643], ["O", 0.5199, 0.4708, 0.3599], ["Al", 0.547, 0.8873, 0.6025], ["Al", 0.6332, 0.6494, 0.3712], ["Al", 0.4838, 0.4938, 0.4995], ["O", 0.1743, 0.5371, 0.5719], ["Al", 0.5509, 0.6298, 0.6483], ["Al", 0.9958, 0.7275, 0.6219], ["O", 0.6491, 0.0788, 0.3364], ["O", 0.9469, 0.6385, 0.3182], ["O", 0.3588, 0.0049, 0.3235], ["O", 0.4714, 0.4276, 0.6535], ["Al", 0.2708, 0.7813, 0.783], ["Si", 0.2094, 0.4946, 0.3937], ["O", 0.6473, 0.9295, 0.5491], ["Al", 0.532, 0.7406, 0.7611], ["O", 0.6712, 0.5769, 0.5054], ["O", 0.5986, 0.7592, 0.3351], ["Al", 0.9271, 0.47, 0.3171], ["O", 0.699, 0.6012, 0.6782], ["O", 0.2065, 0.798, 0.7233], ["O", 0.227, 0.8941, 0.8215], ["O", 0.6395, 0.4809, 0.8295], ["O", 0.59, 0.2184, 0.4061], ["O", 0.3785, 0.4314, 0.5572], ["Al", 0.5652, 0.8975, 0.351], ["O", 0.2928, 0.1366, 0.4076], ["O", 0.9959, 0.0948, 0.7163], ["Al", 0.5608, 0.0803, 0.4427], ["Al", 0.0722, 0.7394, 0.8484], ["O", 0.9312, 0.3148, 0.6376], ["O", 0.4191, 0.3429, 0.4627], ["Al", 0.3431, 0.576, 0.5613], ["O", 0.6985, 0.3638, 0.6612], ["Al", 0.2503, 0.0737, 0.8083], ["O", 0.5926, 0.7121, 0.2278], ["Al", 0.4021, 0.4314, 0.7294], ["Al", 0.7775, 0.6568, 0.8141], ["O", 0.1318, 0.5081, 0.3415], ["Al", 0.704, 0.252, 0.3584], ["Al", 0.1937, 0.5128, 0.2804], ["O", 0.1792, 0.7212, 0.498], ["O", 0.9323, 0.6039, 0.5712], ["O", 0.3641, 0.1555, 0.5717], ["Si", 0.6082, 0.4295, 0.6806], ["O", 0.4492, 0.6939, 0.6103], ["Al", 0.0315, 0.9916, 0.5074], ["O", 0.3148, 0.2382, 0.325], ["O", 0.5471, 0.4137, 0.253], ["O", 0.1319, 0.1308, 0.8208], ["O", 0.0483, 0.3301, 0.7848], ["O", 0.3545, 0.5102, 0.2871], ["Al", 0.0126, 0.6313, 0.7366], ["O", 0.6144, 0.704, 0.4334], ["Al", 0.8182, 0.0219, 0.6966], ["O", 0.8802, 0.6843, 0.7557], ["O", 0.6247, 0.6897, 0.8056], ["O", 0.9146, 0.7321, 0.8544], ["Al", 0.3099, 0.1424, 0.4718], ["O", 0.0786, 0.9068, 0.3569], ["Al", 0.4682, 0.731, 0.4449], ["Al", 0.1024, 0.2025, 0.7689], ["Si", 0.9722, 0.7428, 0.3632], ["O", 0.8714, 0.4485, 0.486], ["O", 0.1918, 0.4946, 0.8723], ["Al", 0.8215, 0.7518, 0.7085], ["O", 0.4245, 0.191, 0.8177], ["Al", 0.5139, 0.1419, 0.5498], ["O", 0.0121, 0.4407, 0.2625], ["O", 0.5583, 0.1514, 0.2402], ["O", 0.542, 0.3825, 0.7377], ["O", 0.4532, 0.9854, 0.5899], ["Al", 0.8663, 0.2964, 0.7686], ["Al", 0.8116, 0.2806, 0.5158], ["O", 0.1065, 0.47, 0.4402], ["Al", 0.6473, 0.3322, 0.2475], ["O", 0.2348, 0.2947, 0.7181], ["Al", 0.503, 0.5222, 0.836], ["O", 0.7268, 0.133, 0.4741], ["O", 0.154, 0.9592, 0.477], ["O", 0.1412, 0.2105, 0.6182], ["O", 0.8748, 0.3874, 0.3791], ["O", 0.3403, 0.6671, 0.7885], ["O", 0.7411, 0.8495, 0.7221], ["Al", 0.9776, 0.2128, 0.6047], ["Al", 0.2863, 0.9792, 0.7087], ["O", 0.7281, 0.2891, 0.7995], ["O", 0.9363, 0.8332, 0.6546], ["O", 0.242, 0.3703, 0.393], ["O", 0.2117, 0.0572, 0.7419], ["Al", 0.8796, 0.4209, 0.6653], ["O", 0.801, 0.4323, 0.2105], ["O", 0.758, 0.1283, 0.7296], ["O", 0.6999, 0.7604, 0.6117], ["Al", 0.7795, 0.7461, 0.4598], ["Al", 0.1604, 0.1359, 0.6825], ["Al", 0.2684, 0.2505, 0.5698], ["O", 0.9647, 0.9132, 0.5663], ["Al", 0.499, 0.0333, 0.2876], ["O", 0.9192, 0.7272, 0.4855], ["Al", 0.2932, 0.9844, 0.6008], ["Al", 0.9694, 0.4943, 0.4284], ["O", 0.4439, 0.0872, 0.4888], ["O", 0.8597, 0.9375, 0.4799], ["O", 0.2304, 0.0292, 0.6534], ["O", 0.6186, 0.9591, 0.6638], ["O", 0.1258, 0.6717, 0.8975], ["Al", 0.2132, 0.489, 0.8062], ["O", 0.3556, 0.4468, 0.7949], ["O", 0.7426, 0.354, 0.3043], ["O", 0.8178, 0.7149, 0.3898], ["O", 0.032, 0.679, 0.4096], ["Al", 0.1213, 0.6528, 0.5555], ["O", 0.0902, 0.6356, 0.7975], ["Al", 0.4315, 0.4003, 0.2977], ["O", 0.4704, 0.0668, 0.7071], ["O", 0.4757, 0.6149, 0.711], ["Si", 0.8577, 0.884, 0.611], ["Al", 0.252, 0.0601, 0.3472], ["H", 0.8208, 0.5258, 0.2029], ["H", 0.273, 0.7308, 0.2333], ["H", 0.596, 0.6266, 0.2236], ["H", 0.9558, 0.4343, 0.2325], ["H", 0.2779, 0.5054, 0.8896], ["H", 0.0838, 0.66, 0.9302], ["H", 0.48, 0.5546, 0.9243], ["H", 0.1634, 0.5669, 0.8861]]}, "definitions": "The barrier for holes is the channel's valence edge less the insulator's, and that for electrons is the insulator's conduction edge less the channel's. By our own rule, the glass's valence edge passes over one filled level for every 20 anions, which in oxides usually puts it 0.2 to 0.7 eV under the highest, and with nitrogen can put it further. Its conduction edge passes over up to as many empty levels that are spread over fewer than ten atoms.", "run_times": ["r²SCAN and HSE06 on the channel in our DFT code, 2 runs (3 to 12 atoms): 8 to 30 s each on 16 vCPUs (AMD EPYC, Intel Xeon).", "melt, quench and vibrations of the glass with PET-MAD, 6 runs (125 atoms): 2,697 to 4,099 s each on 4 vCPUs (AMD EPYC).", "r²SCAN relaxation of the glass in our DFT code, 6 runs (125 atoms): 99 to 333 s each on 16 vCPUs (AMD EPYC, Intel Xeon).", "levels of the glass in our DFT code, once with HSE06 and twice with dielectric-dependent PBE0, 6 runs (125 atoms): 133 to 356 s each on 16 vCPUs (AMD EPYC, Intel Xeon).", "melt and quench of the film with PET-MAD, 16 runs (147 atoms): 881 to 2,013 s each on 4 vCPUs (Intel Xeon).", "relaxation of the sheet on the film with PET-MAD and D3, 16 runs (183 atoms): 422 to 798 s each on 4 vCPUs (AMD EPYC).", "r²SCAN+rVV10 relaxation of the stack in our DFT code, 16 runs (183 atoms): 65 to 716 s each on 16 vCPUs (AMD EPYC, Intel Xeon)."]}